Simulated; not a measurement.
{"kind": "a ferroelectric domain wall's energy and its barrier to moving", "material": "MgS", "phase": "wurtzite (P6₃mc), whose non-polar parent has flat hexagonal layers. That phase is assumed, and needn't be the stable one, nor switch in practice", "condition": "a bulk crystal strained across its polar axis, by +3% in both directions, with c relaxed, as in a film", "wall": "180° wall on (21-30), an IDB* with a kink every 2½ cells, whose step moves those kinks", "method": "Plane-wave PAW DFT at 0 K, with no applied field and no zero-point energy, in our DFT code, whose builds are named with the runs below. The main method is r²SCAN+rVV10, on whose forces the structures were relaxed. The periodic cell has 108 sites and two walls, and is 37 Å long. Its first two vectors are the single domain's, and its third was free, under that domain's own stress, so that the energies are enthalpies. The two domains were joined at a plane and relaxed, from 3 starts. The learned potential PET-MAD then relaxed 15 shaken or shifted copies of one wall, and DFT tried 1 of the other forms that it found. The step is a climbing elastic band of 7 images, on which one wall moves by 1.35 Å to its next like place, everywhere at once. PET-MAD relaxed 4 starting paths, and DFT 1 of them, with steps that the potential proposed. All that was done again in r²SCAN and PBEsol, each from its own relaxed crystal. The values in LDA and HSE06 are single points on the main method's structures, stretched to each one's own lattice, which tend to agree better than separate relaxations would. Our DFT code's energies are on a 3×2×1 k-mesh through Γ, where the relaxations had it shifted, at a cutoff of 330 eV (300 in HSE06). Its search for lower electronic states was on for each of those points, which were closed shells, without spin. A real wall moves far more easily, by small nuclei and with the help of heat.", "numerical_checks": "In a few early wurtzites and PbTiO₃, VASP's wall energies and barriers on the same structures lay within 3% of these. In 19 walls a search three times as wide changed no energy by over 0.1%, and lowered no barrier by over 3.4 mJ/m² (7%). In short cells of 17 wurtzites and PbTiO₃ the RPA's wall energies lay 3 to 14% over r²SCAN's, and its barriers within 9%. In AgI, CuI and CuBr its energies were 25 to 290% higher, and its barriers up to 41%. In nine fluorites its energies lay within 3%, but for the Pbca wall's, which were about 10 mJ/m² (35 to 71%) lower, and its barriers were up to 54% higher. In longer cells GaN's values moved by under 1%, and the energy and barrier of PbTiO₃'s 90° wall by 1.5 and 11%.", "series": ["The 180° wall on (21-30), an IDB* with a kink every 2½ cells, whose step moves those kinks, in bulk MgS that is strained across its polar axis, changing the biaxial strain"], "lab_check": "No measured barrier or binding energy was found, nor any directly measured wall energy, so those are unchecked. The main method met five of six marks on walls' structure and gap, which were set beforehand. At GaN's (10-10) wall one domain's Ga layers lie 7.5 pm along c from the other's N layers, against a measured 8 ± 1 (7% less), and the wall expands by 4.7 pm, against 0 ± 4, which is the miss (1.7% of the planes' spacing; Labat et al., doi:10.1021/acsnano.5b03857). That plane is lower than (11-20), as is seen. The gap there is unchanged within 0.4%, where luminescence suggests a fall of 0.55% (arXiv:1607.04036). That met its mark only barely, so small changes of a gap shouldn't be trusted. In GaN with 31% Sc, the steps between facing columns are 2% larger for the metals, and 15% smaller for N, than those imaged in a film that its authors modelled at that share (arXiv:2312.08645).", "wall_energy_mJ_per_m2": {"r²SCAN+rVV10": 76.3, "r²SCAN": 70.6, "PBEsol": 67.4, "LDA": 74.7, "HSE06": 66.2}, "barrier_to_one_step_mJ_per_m2": {"r²SCAN+rVV10": 43.7, "r²SCAN": 45.1, "PBEsol": 36.3, "LDA": 37.6, "HSE06": 43.7}, "agreement": "The methods agree on the sign of the wall's energy, and span 13% of the largest value. The methods agree on the sign of the barrier, and span 20% of the largest value.", "frame": "The wall lies in the xy plane, with the domain A above it and B below, and a step moves it upwards, so that B grows. From the non-polar parent, A's cations are shifted against its anions towards +x, and B's towards −x, and at a 90° wall both towards +z as well. A row is a line of atoms along x.", "in_r²SCAN+rVV10": {"single_domain": {"lattice_Å": {"a": 4.139, "c": 6.217}, "tensile_stress_GPa": {"a": 2.6, "c": 0.0}, "change_of_polarisation_as_the_wall_passes_by_Berry_phases_µC_per_cm2": 94.7}, "expansion_across_the_wall_pm": 7, "offset_of_A's_cation_lattice_from_B's_along_x_and_y_pm": [90, 0], "rows_across_the_wall": {"columns": "element, height above the wall (Å), shift along x (Å) from the middle of its three anions in the basal plane and the two along c", "rows": ["Mg -8.6 -0.646", "Mg -7.7 -0.646", "Mg -7.2 -0.646", "Mg -6.3 -0.645", "Mg -5.9 -0.648", "Mg -5.0 -0.647", "Mg -4.5 -0.649", "Mg -3.6 -0.641", "Mg -3.2 -0.643", "Mg -2.3 -0.636", "Mg -1.8 -0.557", "Mg -0.9 -0.550", "Mg -0.5 -0.551", "Mg 0.5 0.551", "Mg 0.9 0.550", "Mg 1.8 0.557", "Mg 2.3 0.636", "Mg 3.2 0.643", "Mg 3.6 0.641", "Mg 4.5 0.649", "Mg 5.0 0.647", "Mg 5.9 0.648", "Mg 6.3 0.645", "Mg 7.2 0.646", "Mg 7.7 0.646", "Mg 8.6 0.646"]}, "bonds_and_charges": {"about": "An ion's neighbours are the counter-ions within 1.27 times the mean of its three shortest bonds.", "in_a_domain": {"Mg": {"ions_by_number_of_neighbours": {"4": 2}, "shortest_mean_longest_bond_Å": [2.462, 2.472, 2.476], "least_and_most_Bader_charge": [1.68, 1.68]}, "S": {"least_and_most_Bader_charge": [-1.68, -1.68]}}, "within_2.9_Å_of_the_wall": {"Mg": {"ions_by_number_of_neighbours": {"4": 8}, "shortest_mean_longest_bond_Å": [2.457, 2.474, 2.493], "least_and_most_Bader_charge": [1.68, 1.68]}, "S": {"least_and_most_Bader_charge": [-1.68, -1.68]}}, "the_same_at_the_top_of_the_step": {"Mg": {"ions_by_number_of_neighbours": {"4": 9}, "shortest_mean_longest_bond_Å": [2.44, 2.486, 3.038], "least_and_most_Bader_charge": [1.68, 1.69]}, "S": {"least_and_most_Bader_charge": [-1.68, -1.68]}}}, "step": {"wall's_area_in_the_cell_Å2": 68.1, "images'_energies_meV": [0, 87, 185, 151, 104, 151, 185, 86, 0], "share_of_the_step's_dipole_by_formal_charges": [0.0, 0.12, 0.29, 0.39, 0.5, 0.6, 0.71, 0.88, 1.0], "furthest_move": "Mg, by 0.88 Å", "order": "The cell's 2 moving rows go one after another.", "field_that_would_tilt_every_image_below_the_start_to_first_order_MV_per_cm": 14.0}}, "in_r²SCAN": {"lattice_Å": {"a": 4.149, "c": 6.247}, "tensile_stress_GPa": {"a": 2.6, "c": 0.0}, "change_of_polarisation_as_the_wall_passes_by_Berry_phases_µC_per_cm2": 95.0}, "in_PBEsol": {"lattice_Å": {"a": 4.147, "c": 6.165}, "tensile_stress_GPa": {"a": 2.1, "c": 0.0}, "change_of_polarisation_as_the_wall_passes_by_Berry_phases_µC_per_cm2": 91.9}, "band_edges": {"about": "On the k-mesh, with the potentials lined up in the middles of the domains.", "r²SCAN+rVV10": {"gap_of_a_single_domain_eV": 3.731, "gap_of_the_cell_with_walls_eV": 3.691, "shifts_of_its_valence_and_conduction_edges_eV": [0.04, 0.0]}, "HSE06": {"gap_of_a_single_domain_eV": 4.135, "gap_of_the_cell_with_walls_eV": 4.096, "shifts_of_its_valence_and_conduction_edges_eV": [0.04, 0.0]}}, "structure_in_r²SCAN+rVV10": {"about": "The atoms within 5.5 Å of the plane where the domains were joined, in Å.", "cell": [[6.217, 0.0, 0.0], [0.0, 10.95, 0.0], [0.0, 3.908, 36.711]], "atoms": ["Mg -0.457 7.045 -5.000", "S 3.298 7.037 -5.000", "Mg 2.649 9.382 -4.552", "S 0.188 9.389 -4.540", "Mg -0.454 3.135 -3.640", "S 3.302 3.130 -3.653", "Mg 2.653 5.471 -3.192", "S 0.192 5.481 -3.194", "Mg -0.454 10.176 -2.276", "S 3.302 10.160 -2.295", "Mg 2.660 1.552 -1.871", "S 0.169 1.570 -1.837", "Mg -0.446 6.287 -0.949", "S 3.279 6.253 -0.937", "Mg 2.663 8.590 -0.499", "S 0.171 8.617 -0.470", "Mg 0.434 2.359 0.502", "S 2.926 2.332 0.473", "Mg 3.542 4.662 0.951", "S -0.183 4.697 0.939", "Mg 0.437 9.398 1.874", "S 2.927 9.379 1.840", "Mg 3.550 0.773 2.279", "S -0.205 0.789 2.298", "Mg 0.443 5.478 3.193", "S 2.905 5.469 3.196", "Mg 3.550 7.815 3.643", "S -0.205 7.819 3.656", "Mg 0.447 1.568 4.555", "S 2.909 1.560 4.543", "Mg 3.554 3.905 5.002", "S -0.201 3.913 5.002"]}, "run_times": ["r²SCAN+rVV10 relaxation of the unit cell in our DFT code, with starts or steps proposed by the learned potential PET-MAD, and its Berry phases, 2 runs (4 atoms): 26 to 68 s each on 8 vCPUs (AMD EPYC, Intel Xeon).", "r²SCAN+rVV10 relaxations and elastic bands of a clean wall in our DFT code, with starts or steps proposed by the learned potential PET-MAD (108 atoms): 3,932 s on 16 vCPUs (Intel Xeon).", "r²SCAN+rVV10 single points in our DFT code, with a search for lower electronic states (108 atoms): 70 s on 16 vCPUs (AMD EPYC).", "LDA relaxation of the unit cell in our DFT code, with starts or steps proposed by the learned potential PET-MAD, and its Berry phases, 2 runs (4 atoms): 21 to 32 s each on 8 vCPUs (AMD EPYC).", "LDA single points in our DFT code, with a search for lower electronic states (108 atoms): 75 s on 16 vCPUs (Intel Xeon).", "HSE06 relaxation of the unit cell in our DFT code, with starts or steps proposed by the learned potential PET-MAD, 2 runs (4 atoms): 14 to 16 s each on 8 vCPUs (AMD EPYC).", "HSE06 single points in our DFT code, with a search for lower electronic states (108 atoms): 29 s on one H100.", "r²SCAN relaxation of the unit cell in our DFT code, with starts or steps proposed by the learned potential PET-MAD, and its Berry phases, 2 runs (4 atoms): 22 to 74 s each on 8 vCPUs (AMD EPYC, Intel Xeon).", "r²SCAN relaxations and elastic bands of a clean wall in our DFT code, with starts or steps proposed by the learned potential PET-MAD (108 atoms): 476 s on 16 vCPUs (AMD EPYC).", "r²SCAN single points in our DFT code, with a search for lower electronic states (108 atoms): 47 s on 16 vCPUs (AMD EPYC).", "PBEsol relaxation of the unit cell in our DFT code, with starts or steps proposed by the learned potential PET-MAD, and its Berry phases, 2 runs (4 atoms): 23 to 31 s each on 8 vCPUs (AMD EPYC).", "PBEsol relaxations and elastic bands of a clean wall in our DFT code, with starts or steps proposed by the learned potential PET-MAD (108 atoms): 558 s on 16 vCPUs (AMD EPYC).", "PBEsol single points in our DFT code, with a search for lower electronic states (108 atoms): 41 s on 16 vCPUs (AMD EPYC)."]}